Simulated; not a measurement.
{"formula": "Hf2ZrIrAu2Al3", "space_group": "Amm2", "property": "Mössbauer parameters", "of": {"nucleus": "197Au"}, "method": {"name": "r²SCAN", "program": "dft", "known_error": "Those of linear gold(I) were 11 to 38% too small, and those of square-planar gold(III) up to 1.9 mm/s off, most of all where the measured one is near zero."}, "notes": ["Spin–orbit coupling is left out, which can move the gradients at and beside Hf, Ir and Au. In our tests it moved some heavy elements' by next to nothing, and Bi's in Bi₂Se₃ by over half.", "The line was fitted to shifts from −1.47 to +2.45 mm/s, so one outside that range may be further off."], "structure": {"cell": {"a": 4.111, "b": 11.684, "c": 6.7}, "sites": [["Hf", "4d", 0, 0.2039, 0], ["Zr", "2a", 0, 0, 0.3853], ["Ir", "2a", 0, 0, 0.8], ["Au", "4e", 0.5, 0.1686, 0.2952], ["Al", "2b", 0.5, 0, 0.0374], ["Al", "4e", 0.5, 0.1196, 0.6753]], "relaxed_in": "r²SCAN", "starting_structure": "a calculated one from the Open Quantum Materials Database"}, "values": {"sites": {"Au": {"isomer_shift_mm_per_s": null, "quadrupole_splitting_mm_per_s": -1.17, "Vzz_1e21_V_per_m2": -10.9, "asymmetry": 0.24, "Vzz_axis": "along a"}}}, "ground_state": {"method": "r²SCAN", "program": "dft", "energy_above_hull_meV_per_atom": 0, "magnetic_order": "none"}, "notes_on_the_results": {"notes": ["The parameters are for atoms at rest. Velocities are for the γ ray of 77.3 keV. The splitting has the sign of eQVzz, for the ground level's tabulated quadrupole moment Q of +547 mb (Stone, IAEA, INDC(NDS)-0833, 2021).", "At Au the isomer shift comes out as +6.05 mm/s.", "By Löwdin's projections in the DFT code, Au's d orbitals hold 9.43 electrons, and dxy + dx²−y² − (dxz + dyz)/2 − dz² is +0.01, with z along the axis of Vzz. These counts move charge from anions to cations, so they compare only between sites with like neighbours, and to about 0.03 electron. A positive imbalance makes Vzz more positive, but uneven p orbitals, which aren't counted, often outweigh it.", "The isomer shift is against a source in Pt, from the density at the nucleus by a straight line that is fitted to the measured shifts of 12 sites. It misses those by nearly a fifth of their range, so the shift isn't given as a value."]}, "run_times": {"this_property": ["r²SCAN single point with electric field gradients (9 atoms, 2,448 k-points): 2.4 min on 4 vCPUs (Intel Xeon).", "r²SCAN single point with electric field gradients on a coarser k-mesh as a check (9 atoms, 1,152 k-points): 2.4 min on 4 vCPUs (Intel Xeon).", "r²SCAN single point (9 atoms, 540 k-points): 61 s on 4 vCPUs (AMD EPYC).", "Together these used 23 vCPU-minutes."]}}